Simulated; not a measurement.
{"formula": "Y2H2BrCl3", "space_group": "P3m1", "property": "refractive index and optical absorption", "method": {"name": "r²SCAN+rVV10 by independent particles, moved to HSE06's gap, without excitons, local fields, phonons or spin–orbit coupling", "program": "dft", "known_error": "In our tests on 54 crystals with direct gaps over 1.2 eV, it missed the refractive index measured below the gap by 3% on average, while Abbe numbers were about a quarter too high, and absorption near the edge was often only half the measured."}, "notes": ["Local fields would lower the index and the absorption most for light polarised perpendicular to its layers. In our tests on four layered semiconductors, that index less the one within the layers was 0.2 to 0.6 too high, so a large birefringence may be half the real one, and a small one many times too small or of the wrong sign.", "The onsets rest on HSE06's gap, which is too narrow in such halides, and leave out excitons, which lower a real edge and so take back part of that error. In our tests on five, that gap lay from 1.5 eV under the measured edge of absorption to 0.3 above it.", "The remaining notes are on the crystal's structure and ground state.", "The gap of a halide in r²SCAN+rVV10 is typically 25 to 35% too narrow, by our tests."], "caution": "Some of these results are doubtful; see the notes after them.", "values": {"refractive_index_at_long_wavelengths": 1.98, "electronic_permittivity": 3.93, "refractive_index_at_589_nm": 2.03, "refractive_index_at_589_nm_by_polarisation": {"across c": 2.07, "along c": 1.95}, "birefringence_at_long_wavelengths": 0.102, "birefringence_at_589_nm": 0.116, "abbe_number": 29, "onset_of_direct_absorption_at_1_per_μm_eV": 5.13, "onset_above_band_gap_eV": 0.01, "onset_of_direct_absorption_at_10_per_μm_eV": 5.23, "direct_absorption_at_589_nm_per_μm": 0, "efficiency_of_an_ideal_solar_cell_0.5_μm_thick_by_direct_absorption_percent": 0.0}, "structure": {"cell": {"a": 3.751, "c": 13.212}, "sites": [["Y", "1a", 0, 0, 0], ["Y", "1a", 0, 0, 0.4877], ["H", "1b", "1/3", "2/3", 0.4878], ["H", "1c", "2/3", "1/3", 0.9984], ["Br", "1b", "1/3", "2/3", 0.8534], ["Cl", "1b", "1/3", "2/3", 0.1314], ["Cl", "1c", "2/3", "1/3", 0.3557], ["Cl", "1c", "2/3", "1/3", 0.6198]], "relaxed_in": "r²SCAN+rVV10", "starting_structure": "a calculated one from the Open Quantum Materials Database"}, "ground_state": {"method": "r²SCAN+rVV10", "program": "dft", "energy_above_hull_meV_per_atom": 1, "magnetic_order": "none"}, "notes_on_the_results": {"notes": ["Every transition is moved up by 0.66 eV, which makes the least direct gap 5.13 eV, as in HSE06. That is also its band gap, to within 0.02 eV.", "The transition across r²SCAN+rVV10's least direct gap, at Γ, is allowed: its Kane energy 2|p|²/m is 3.64 eV, as a mean over polarisations (5.5 across c and 0.00 along c). That is summed over the 3 transitions within about 0.03 eV of the lowest. Another strong transition lies only 0.11 eV higher, and isn't counted.", "Some polarisation reaches 1 per μm at 5.13 eV, and at 5.26 eV all of them do, a spread of 0.13 eV. By axis, it is first reached at 5.13 eV across c and 5.26 eV along c.", "Up to 12 eV, the mean ε₂, smoothed by 0.1 eV, has peaks of 5.8 at 6.8 eV, 6.2 at 7.4 eV and 7.2 at 8.7 eV.", "Spin–orbit coupling, which is left out, narrows the band gap by 0.07 eV, and may move the onsets by as much."]}, "run_times": {"this_property": ["HSE06 single point with band energies (8 atoms, 36 k-points, bands at 3 k-points): 11 s on 16 vCPUs (AMD EPYC).", "r²SCAN+rVV10 single point with independent-particle optics (8 atoms, 144 k-points, 68 bands, k·p interpolation between the k-points): 25 s on 4 vCPUs (Intel Xeon).", "r²SCAN+rVV10 single point with independent-particle optics (8 atoms, 144 k-points, 1 k-point for the optics, 27 empty bands): 19 s on 4 vCPUs (Intel Xeon).", "Together these used 5.9 vCPU-minutes."]}}